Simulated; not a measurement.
{"formula": "Ca2Rh2ZnAl", "space_group": "Ibam", "property": "electric field gradients and quadrupole couplings", "method": {"name": "r²SCAN", "program": "dft", "known_error": "In our tests on 74 crystals, 83 quadrupole couplings of various elements lay typically 10% from the measured ones, and within 25% four times in five, though small ones can be far off."}, "notes": ["The gradients are for atoms at rest. Vzz is the tensor's principal value of largest size. A coupling is the size of eQVzz/h, for the isotope's tabulated quadrupole moment Q (Stone, IAEA, INDC(NDS)-0833, 2021)."], "caution": "Some of these results are doubtful; see the notes after them.", "values": {"sites": {"Ca": {"Vzz_1e21_V_per_m2": 0.83, "asymmetry": 0.2, "isotope": "43Ca", "quadrupole_coupling_size_MHz": 0.815, "highest_NQR_line_MHz": 0.174}, "Rh": {"Vzz_1e21_V_per_m2": 2.15, "asymmetry": 0.76}, "Zn": {"Vzz_1e21_V_per_m2": 1.05, "asymmetry": 0.01, "isotope": "67Zn", "quadrupole_coupling_size_MHz": 3.1, "highest_NQR_line_MHz": 0.929}, "Al": {"Vzz_1e21_V_per_m2": -0.93, "asymmetry": 0.78, "Vzz_axis": "along b", "isotope": "27Al", "quadrupole_coupling_size_MHz": 3.3, "highest_NQR_line_MHz": 0.905}}}, "structure": {"cell": {"a": 5.822, "b": 14.155, "c": 5.831}, "sites": [["Ca", "8j", 0.2412, 0.1706, 0], ["Rh", "8j", 0.2331, 0.3972, 0], ["Zn", "4a", 0, 0, 0.25], ["Al", "4b", 0.5, 0, 0.25]], "relaxed_in": "r²SCAN", "starting_structure": "a calculated one from the Alexandria database"}, "ground_state": {"method": "r²SCAN", "program": "dft", "energy_above_hull_meV_per_atom": 86, "magnetic_order": "none"}, "notes_on_the_results": {"notes": ["By Löwdin's projections, Al's p orbital along the axis of Vzz holds 0.79 electrons, and the two across it 0.72 each on average. These counts move charge from anions to cations, so they compare only between sites with like neighbours, and to about 0.03 electron. In our tests an imbalance of under 0.2 electron followed the gradient poorly.", "At Ca, Rh and Zn, a coarser mesh of k-points may change the gradient by up to a quarter, or by 0.04 × 10²¹ V/m² where it is small."]}, "run_times": {"this_property": ["r²SCAN single point with electric field gradients, 2 runs (12 atoms): 13 s (432 k-points) and 19 s (864 k-points) on 16 vCPUs (AMD EPYC).", "r²SCAN single point (12 atoms, 432 k-points): 15 s on 16 vCPUs (AMD EPYC).", "Together these used 13 vCPU-minutes."]}}